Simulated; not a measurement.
{"title": "On GaF₃(01-12) with one added GaF₃ unit, SiCl₄ hands one Cl to one Ga atom, and leaves with one of the surface's halogen atoms", "sort": "barrier of a ligand exchange", "process": "A model of a step in thermal atomic layer etching. Materials and reagents are varied systematically, so this pair needn't be a known or workable etch.", "equation": "F* + SiCl₄ → Cl* + SiFCl₃", "notation": "A star marks what is bound to the surface. Each gas is the one written molecule, though some would condense or form dimers, as those of Al and Ga do strongly.", "surface": "GaF₃(01-12) with one added GaF₃ unit. The reacting atom is the added Ga. It starts with 6 F as neighbours, of which 1 F is terminal. Only paths that hand the ligand to that atom were searched.", "series": [{"series": "On fluorides and fluorinated surfaces, SiCl₄ hands one Cl to a metal atom, and leaves with one of the surface's halogen atoms", "what_changes": "the surface", "here": "GaF₃(01-12) with one added GaF₃ unit"}, {"series": "On surfaces of GaF₃, SiCl₄ hands one Cl to a metal atom, and leaves with one of the surface's halogen atoms", "what_changes": "the face or the site", "here": "GaF₃(01-12) with one added GaF₃ unit"}, {"series": "On GaF₃(01-12) with one added GaF₃ unit, a reagent hands one Cl to one Ga atom, and leaves with one of the surface's halogen atoms", "what_changes": "the reagent", "here": "SiCl₄"}, {"series": "On GaF₃(01-12) with one added GaF₃ unit, MCl₄ hands one Cl to one Ga atom, and leaves with one of the surface's halogen atoms", "what_changes": "the central atom M", "here": "Si"}, {"series": "On GaF₃(01-12) with one added GaF₃ unit, a compound of Si hands one Cl to one Ga atom, and leaves with one of the surface's halogen atoms", "what_changes": "the ligands that stay", "here": "SiCl₄"}, {"series": "On GaF₃(01-12) with one added GaF₃ unit, SiCl₄ hands one Cl after another to one Ga atom", "what_changes": "the number that the atom has already", "here": 0}, {"series": "On GaF₃(01-12) with one added GaF₃ unit, SiL₄ hands one L to one Ga atom, and leaves with one of the surface's halogen atoms", "what_changes": "the ligand L", "here": "Cl"}], "method": {"slab": "The slab was cut from the crystal, at r²SCAN+rVV10's lattice, as a stoichiometric and nonpolar one whose ending the learned potential PET-MAD chose. Both its sides were relaxed in r²SCAN+rVV10 before its lowest atoms were held. One formula unit was then put on top, in the lowest place that the potential found, as a model of a rough surface. For this record DFT relaxed all but the 56 held atoms of the slab's 196 (Ga₄₉F₁₄₇), in a periodic cell of 14.21 by 14.21 Å at 86° (2.01 nm²) that is 30 Å high.", "dft": "Plane-wave PAW DFT, with a cutoff of 570 eV (around which the plane waves fade out), the Γ point alone, Gaussian smearing of 0.02 eV and a dipole correction. Each gas is one molecule in a box, at the same cutoff. Structures were converged on r²SCAN+rVV10's own forces, to 0.03 eV/Å unless a doubt says otherwise, by our optimiser, in which a learned potential only chooses the next point. Each energy is then a single point with a search for lower electronic states, magnetic ones included. The values in HSE06-D3(BJ), rev-vdW-DF2, RPBE and ωB97M-V are such single points on r²SCAN+rVV10's structures, and not those methods' own minima or saddles. RPBE has no dispersion term, so can put a state that dispersion binds, as it does a large adsorbed molecule, far too high.", "search": "Paths were searched with the potential PET-MAD (PET-MAD-S 1.6, learned from r²SCAN without spin), with D3(BJ) added. From 60 choices of reacting atoms it relaxed 196 poses with the bonds half made, tried to climb from 32 of them to saddles, and drove the bonds from 20 other starts, and found 24 paths, repeats included. The choices were of these sorts: Si goes to a terminal F of the same Ga atom; Si goes to a bridging F of the same Ga atom; Si goes to a bridging F that isn't bonded to that Ga atom; Si goes to a terminal F that isn't bonded to that Ga atom. 6 of the lowest paths were then tried in DFT. The record gives one that runs downhill from the gas if there is one, and otherwise the lowest, preferring those without side reactions. Each saddle has a negative curvature in DFT, and was followed down on both sides. A lower path, or another reaction altogether, may exist. Any barrier between the gas and the path's start wasn't searched for in DFT. Where a path's products lie above its saddle, it was ranked mostly by their energy in the potential. The potential also searched for deeper bound states, from about 30 starts in which the ligand had already passed. In r²SCAN+rVV10, none had a rise to the products over 0.1 eV above the path's largest.", "zero_point_terms": "They are harmonic, from the vibrations of 13 atoms at and around the reacting bonds, with all the others held.", "warnings": "The optimiser's points go through the program's interface for dynamics, which can warn of a trajectory's energy whenever the search jumps to an unrelated structure. A real change of electronic state at a given structure shows against its single point, and is then listed as a doubt."}, "known_errors": ["This sort missed our check against the temperatures at which chlorosilanes begin to exchange Cl for F on fluoride powders, which tests only an order. Over 14 cases, the path's highest point over the free reagent in r²SCAN+rVV10 put 16 of 22 like pairs (73%) in the measured order, where the mark was 75% and chance gives 50%. No other reagent or sort of surface was tested. Si(CH₃)₄, which doesn't react, lay above SiCl₄ on 5 of the 5 fluorides that have both values, where the mark was 5 of 6. No single step's measured barrier was found.", "A search with twice the effort and another seed led DFT to a highest saddle or a product over 0.1 eV lower in 8 of 28 repeated cases (by up to 1.19 eV), and to another sort of outcome in 3. On bare oxides alone, it found a lower one in 4 of 7. A finer k-mesh changed 14 cases' energies by 0.003 eV on average (0.4% of their mean size), and by at most 0.01.", "Molecules and crystals passed our check of the changes between like cases, against measured or tabulated enthalpies, which include the vibrations that these energies lack. r²SCAN+rVV10's mean errors, with their shares of the enthalpies' mean size, were 0.17 eV (5%) for 19 sublimations of halides, 0.10 eV (9%) for 13 gaseous dimers and adducts, 0.31 eV (33%) for 9 gas reactions that each exchange two to four F for Cl (half of it from InF₃ alone) and 0.33 eV (35%) for 4 reactions that form gaseous acetylacetonates. In the first two groups its values mostly lie above the enthalpies. On r²SCAN+rVV10's structures the four shares were 4, 8, 50 and 52% in HSE06-D3(BJ); 11, 10, 39 and 46% in rev-vdW-DF2; 43, 42, 41 and 53% in RPBE; 4, 5, 35 and 24% in ωB97M-V.", "Energies are electronic ones, extrapolated to no smearing, with no zero-point, thermal or entropy terms and no spin–orbit coupling. They hold for this slab and coverage, and the slab's size wasn't varied for this case."], "doubts": ["Some of these results are doubtful; see the notes after them."], "reacting_bonds": {"site_and_mechanism": "Si goes to a bridging F of the same Ga atom", "bonds_to_form": ["Cl200–Ga193", "Si197–F184"], "bonds_to_break": ["Si197–Cl200"], "bonds_free_to_break_or_stay": ["F184–Ga193"]}, "outcome": "Two saddles were found on the path.", "values": [{"quantity": "barrier", "definition": "The energy of saddle 1 less that of the adsorbed complex. It's the path's largest rise from a minimum to a later saddle. The path itself starts 0.07 eV above the latter, and no barrier between those two was calculated.", "eV": {"r²SCAN+rVV10": 0.76, "HSE06-D3(BJ)": 0.73, "rev-vdW-DF2": 0.68, "RPBE": 0.85, "ωB97M-V": 0.71}, "agreement": "The slab's 4 methods with dispersion span 0.08 eV, or 11% of r²SCAN+rVV10's value.", "zero_point_term_to_add_eV": {"r²SCAN+rVV10": -0.02}}, {"quantity": "saddle's energy from the gas", "definition": "The energy of saddle 1 less that of the reactants apart. It's negative where the saddle lies below the gas's level.", "eV": {"r²SCAN+rVV10": 0.04, "HSE06-D3(BJ)": 0.11, "rev-vdW-DF2": 0.16, "RPBE": 1.31, "ωB97M-V": 0.05}, "agreement": "The slab's 4 methods with dispersion agree on the sign, and span 0.12 eV. RPBE, without dispersion, has the same sign as r²SCAN+rVV10.", "zero_point_term_to_add_eV": {"r²SCAN+rVV10": 0.01}}, {"quantity": "reverse barrier", "definition": "The energy of saddle 1 less that of the path's end. It's the largest such rise on the way back from the path's end.", "eV": {"r²SCAN+rVV10": 0.33, "HSE06-D3(BJ)": 0.37, "rev-vdW-DF2": 0.29, "RPBE": 0.38, "ωB97M-V": 0.35}, "agreement": "The slab's 4 methods with dispersion span 0.08 eV, or 24% of r²SCAN+rVV10's value.", "zero_point_term_to_add_eV": {"r²SCAN+rVV10": -0.01}}, {"quantity": "largest rise", "definition": "Each method's own largest rise from one state to a later one, between the reactants and the products, among the states that it calculated. In r²SCAN+rVV10 it's from the adsorbed complex to saddle 1.", "eV": {"r²SCAN+rVV10": 0.76, "HSE06-D3(BJ)": 0.73, "rev-vdW-DF2": 0.68, "RPBE": 1.31, "ωB97M-V": 0.71}, "agreement": "The slab's 4 methods with dispersion span 0.08 eV, or 11% of r²SCAN+rVV10's value.", "zero_point_term_to_add_eV": {"r²SCAN+rVV10": -0.02}}, {"quantity": "adsorption energy", "definition": "The energy of the adsorbed complex less that of the reactants apart. It's negative where the gas binds, before it reacts. Only places near the reacting sites were searched.", "eV": {"r²SCAN+rVV10": -0.71, "HSE06-D3(BJ)": -0.62, "rev-vdW-DF2": -0.52, "RPBE": 0.47, "ωB97M-V": -0.67}, "agreement": "The slab's 4 methods with dispersion agree on the sign, and span 0.19 eV, or 27% of r²SCAN+rVV10's value. RPBE, without dispersion, has the opposite sign to r²SCAN+rVV10.", "zero_point_term_to_add_eV": {"r²SCAN+rVV10": 0.02}}, {"quantity": "reaction energy", "definition": "The energy of the products apart less that of the reactants apart. It's negative where the step releases energy. The surface after was relaxed from this path's end, and may not be in its lowest form.", "eV": {"r²SCAN+rVV10": -0.53, "HSE06-D3(BJ)": -0.57, "rev-vdW-DF2": -0.56, "RPBE": -0.45, "ωB97M-V": -0.54}, "agreement": "The slab's 4 methods with dispersion agree on the sign, and span 0.04 eV, or 8% of r²SCAN+rVV10's value. RPBE, without dispersion, has the same sign as r²SCAN+rVV10.", "zero_point_term_to_add_eV": {"r²SCAN+rVV10": 0.0}}, {"quantity": "reaction energy before anything leaves", "definition": "The energy of the path's end less that of the reactants apart.", "eV": {"r²SCAN+rVV10": -0.29, "HSE06-D3(BJ)": -0.26, "rev-vdW-DF2": -0.13, "RPBE": 0.93, "ωB97M-V": -0.3}, "agreement": "The slab's 4 methods with dispersion agree on the sign, and span 0.17 eV, or 59% of r²SCAN+rVV10's value. RPBE, without dispersion, has the opposite sign to r²SCAN+rVV10.", "zero_point_term_to_add_eV": {"r²SCAN+rVV10": 0.02}}, {"quantity": "desorption energy of what leaves", "definition": "The energy of the products apart less that of the path's end. It includes the surface's relaxation afterwards, and no barrier to it was searched for.", "eV": {"r²SCAN+rVV10": -0.25, "HSE06-D3(BJ)": -0.31, "rev-vdW-DF2": -0.42, "RPBE": -1.38, "ωB97M-V": -0.24}, "agreement": "The slab's 4 methods with dispersion agree on the sign, and span 0.18 eV, or 72% of r²SCAN+rVV10's value. RPBE, without dispersion, has the same sign as r²SCAN+rVV10.", "zero_point_term_to_add_eV": {"r²SCAN+rVV10": -0.02}}, {"quantity": "reaction energy once the surface has settled", "definition": "The same equation's energy, with the surface after in the lowest form that a separate search found for the ligand on that atom. It was relaxed by DFT, at a cutoff of 570 eV throughout, and no path to it was calculated. This record's doubts don't cover that form.", "eV": {"r²SCAN+rVV10": -0.85, "rev-vdW-DF2": -0.82, "RPBE": -0.79, "HSE06-D3(BJ)": -0.85, "ωB97M-V": -0.88}, "agreement": "The slab's 4 methods with dispersion agree on the sign, and span 0.06 eV, or 7% of r²SCAN+rVV10's value. RPBE, without dispersion, has the same sign as r²SCAN+rVV10."}], "rate_constants": {"about": "log₁₀ of rates in s⁻¹ over one saddle at one site, by harmonic transition-state theory. Each takes its method's energies, and r²SCAN+rVV10's quantum vibrations of the atoms that the zero-point terms cover, with those under 50 cm⁻¹ raised to that. The spread is that of the methods with dispersion. It isn't the whole error, since tunnelling, other paths, anharmonic motion and the other atoms' entropy are left out. None is given where a barrier is too low for the theory, or from a molecule that the method binds by under 3kT. They haven't been checked against measurements, and aren't rates of growth or etching.", "tables": [{"of": "From the gas over saddle 1. It's for a free site and an ideal gas at 1 Torr, and holds while adsorbed molecules mostly desorb again. None is given where they would mostly fill the site.", "rates": [{"celsius": 150, "log10_per_second": {"r²SCAN+rVV10": -0.2, "HSE06-D3(BJ)": -1.0, "rev-vdW-DF2": -1.6, "RPBE": -15.3, "ωB97M-V": -0.2}, "spread_in_decades": 1.4}, {"celsius": 250, "log10_per_second": {"r²SCAN+rVV10": 0.1, "HSE06-D3(BJ)": -0.6, "rev-vdW-DF2": -1.1, "RPBE": -12.1, "ωB97M-V": 0.1}, "spread_in_decades": 1.2}, {"celsius": 350, "log10_per_second": {"r²SCAN+rVV10": 0.3, "HSE06-D3(BJ)": -0.2, "rev-vdW-DF2": -0.7, "RPBE": -9.9, "ωB97M-V": 0.3}, "spread_in_decades": 1.0}]}, {"of": "From the adsorbed complex over saddle 1. The molecule can desorb instead, so this doesn't rank gases by how readily they react.", "rates": [{"celsius": 150, "log10_per_second": {"r²SCAN+rVV10": 3.6, "HSE06-D3(BJ)": 4.0, "rev-vdW-DF2": 4.5, "RPBE": null, "ωB97M-V": 4.1}, "spread_in_decades": 0.9}, {"celsius": 250, "log10_per_second": {"r²SCAN+rVV10": 5.3, "HSE06-D3(BJ)": 5.6, "rev-vdW-DF2": 6.1, "RPBE": null, "ωB97M-V": 5.7}, "spread_in_decades": 0.8}, {"celsius": 350, "log10_per_second": {"r²SCAN+rVV10": 6.5, "HSE06-D3(BJ)": 6.7, "rev-vdW-DF2": 7.1, "RPBE": null, "ωB97M-V": 6.8}, "spread_in_decades": 0.6}]}]}, "states": {"about": "All of these are r²SCAN+rVV10's, unless a key names another method. An atom's number is its place in the cell, and a bonded neighbour is any atom within about 1.3 times the sum of the covalent radii, which at a saddle can be a mere contact. Energies count from the surface before the step, with any arriving gas far away. An imaginary wavenumber is from DFT's curvature along a direction that the optimiser's model gave, so its size is a lower limit. A slab's gap and edges are those of the whole thin slab at its k-points, surface states and underside included, so they aren't the material's own. Where a molecule has no bound empty level, its LUMO is a state of its box. The dipole is the whole cell's, and is positive where its positive end is on top.", "in_order": [{"state": "the surface before the step", "is": "a minimum", "lengths_Å": {"F184–Ga193": 1.98}, "bonded_neighbours_Å": {"F184": "Ga48 1.86, Ga193 1.98", "Ga193": "F195 1.72, F194 1.91, F196 1.93, F177 1.97, F184 1.98, F172 2.29"}, "bader_charges_e": {"F184": -0.73, "Ga193": 2.18}, "gap_eV": {"r²SCAN+rVV10": 4.47, "HSE06-D3(BJ)": 6.02}, "band_edges_from_the_vacuum_eV": {"r²SCAN+rVV10": {"highest_filled": -10.18, "lowest_empty": -5.71}, "HSE06-D3(BJ)": {"highest_filled": -11.37, "lowest_empty": -5.35}}, "dipole_e_Å": 0.08}, {"state": "the arriving gas", "is": "a molecule of SiCl₄", "lengths_Å": {"Si197–Cl200": 2.02}, "bonded_neighbours_Å": {"Si197": "Cl201 2.02, Cl198 2.02, Cl199 2.02, Cl200 2.02", "Cl200": "Si197 2.02"}, "bader_charges_e": {"Si197": 3.03, "Cl200": -0.76}, "homo_lumo_gap_eV": {"r²SCAN+rVV10": 7.08, "HSE06-D3(BJ)": 7.89}}, {"state": "the adsorbed complex", "is": "a minimum off the path, the lowest that was found with the gas whole, which may lie at another site", "energy_eV": -0.71, "lengths_Å": {"Si197–Cl200": 2.01, "Cl201–Ga16": 2.53, "Cl201–F183": 2.95}, "bonded_neighbours_Å": {"Ga16": "F99 1.86, F102 1.86, F103 1.86, F100 1.88, F101 1.88, Cl201 2.53", "F183": "Ga45 1.75", "Si197": "Cl198 1.99, Cl200 2.01, Cl199 2.01, Cl201 2.10", "Cl200": "Si197 2.01", "Cl201": "Si197 2.10, Ga16 2.53"}, "bader_charges_e": {"Ga16": 2.19, "F183": -0.73, "Si197": 3.02, "Cl200": -0.74, "Cl201": -0.69, "sum over the atoms from the gas": 0.14}, "gap_eV": {"r²SCAN+rVV10": 3.87, "HSE06-D3(BJ)": 4.9}, "dipole_e_Å": 0.67, "other_bonds_since_the_reactants": "Ga16–Cl201 formed"}, {"state": "the path's start", "is": "a minimum", "energy_eV": -0.65, "lengths_Å": {"Cl200–Ga193": 4.3, "Si197–F184": 3.49, "Si197–Cl200": 2.0, "F184–Ga193": 2.0}, "other_bonds_since_the_reactants": "Ga47–Cl198 formed"}, {"state": "saddle 1", "is": "a saddle", "energy_eV": 0.04, "lengths_Å": {"Cl200–Ga193": 3.48, "Si197–F184": 2.02, "Si197–Cl200": 2.06, "F184–Ga193": 3.48}, "angles_deg": {"Si197–Cl200–Ga193": 98, "F184–Ga193–Cl200": 45, "Cl200–Si197–F184": 81, "Ga193–F184–Si197": 98}, "imaginary_wavenumber_per_cm": 48, "bonded_neighbours_Å": {"F184": "Ga48 1.83, Si197 2.02", "Ga193": "F195 1.71, F196 1.84, F194 1.85, F177 1.87", "Si197": "F184 2.02, Cl199 2.02, Cl200 2.06, Cl201 2.06, Cl198 2.18", "Cl200": "Si197 2.06"}, "bader_charges_e": {"F184": -0.81, "Ga193": 2.15, "Si197": 3.02, "Cl200": -0.72}, "gap_eV": {"r²SCAN+rVV10": 3.07, "HSE06-D3(BJ)": 4.09}, "dipole_e_Å": 0.4, "other_bonds_since_the_reactants": "Ga47–Cl198 formed"}, {"state": "intermediate 1", "is": "a minimum", "energy_eV": -0.31, "lengths_Å": {"Cl200–Ga193": 2.36, "Si197–F184": 1.66, "Si197–Cl200": 2.3, "F184–Ga193": 3.54}, "other_bonds_since_the_reactants": "Ga47–Cl198 formed, and F172–Ga193 parted"}, {"state": "saddle 2", "is": "a saddle", "energy_eV": -0.27, "lengths_Å": {"Cl200–Ga193": 2.22, "Si197–F184": 1.64, "Si197–Cl200": 2.74, "F184–Ga193": 3.63}, "angles_deg": {"Si197–Cl200–Ga193": 121, "F184–Ga193–Cl200": 50, "Cl200–Si197–F184": 75, "Ga193–F184–Si197": 103}, "imaginary_wavenumber_per_cm": 67, "bonded_neighbours_Å": {"F184": "Si197 1.64, Ga48 2.05", "Ga193": "F195 1.73, F196 1.96, F194 1.97, F177 1.98, Cl200 2.22", "Si197": "F184 1.64, Cl199 1.99, Cl201 2.00, Cl198 2.13", "Cl200": "Ga193 2.22"}, "bader_charges_e": {"F184": -0.87, "Ga193": 2.06, "Si197": 3.09, "Cl200": -0.58}, "gap_eV": {"r²SCAN+rVV10": 3.45, "HSE06-D3(BJ)": 4.53}, "dipole_e_Å": 0.59, "other_bonds_since_the_reactants": "Ga47–Cl198 formed, and F172–Ga193 parted"}, {"state": "the path's end", "is": "a minimum", "energy_eV": -0.29, "lengths_Å": {"Cl200–Ga193": 2.17, "Si197–F184": 1.63, "Si197–Cl200": 3.04, "F184–Ga193": 3.72}, "bonded_neighbours_Å": {"F184": "Si197 1.63, Ga48 2.08", "Ga193": "F195 1.74, F177 1.98, F196 1.99, F194 1.99, Cl200 2.17", "Si197": "F184 1.63, Cl199 1.98, Cl201 1.99, Cl198 2.07", "Cl200": "Ga193 2.17"}, "bader_charges_e": {"F184": -0.87, "Ga193": 2.05, "Si197": 3.12, "Cl200": -0.58}, "gap_eV": {"r²SCAN+rVV10": 3.17, "HSE06-D3(BJ)": 4.24}, "dipole_e_Å": 0.57, "other_bonds_since_the_reactants": "Ga47–Cl198 formed, and F172–Ga193 parted"}, {"state": "the surface after the step", "is": "a minimum", "lengths_Å": {"Cl200–Ga193": 2.4}, "bonded_neighbours_Å": {"Ga193": "F195 1.72, F194 1.92, F196 1.92, F177 1.95, Cl200 2.40", "Cl200": "Ga48 2.26, Ga193 2.40"}, "bader_charges_e": {"Ga193": 2.11, "Cl200": -0.53}, "gap_eV": {"r²SCAN+rVV10": 4.43, "HSE06-D3(BJ)": 5.57}, "band_edges_from_the_vacuum_eV": {"r²SCAN+rVV10": {"highest_filled": -10.04, "lowest_empty": -5.6}, "HSE06-D3(BJ)": {"highest_filled": -10.82, "lowest_empty": -5.24}}, "dipole_e_Å": 0.19, "other_bonds_since_the_reactants": "Ga48–Cl200 formed"}, {"state": "the leaving gas", "is": "a molecule of SiCl₃F", "lengths_Å": {"Si197–F184": 1.57}, "bonded_neighbours_Å": {"F184": "Si197 1.57", "Si197": "F184 1.57, Cl198 2.01, Cl199 2.01, Cl201 2.01"}, "bader_charges_e": {"F184": -0.86, "Si197": 3.14}, "homo_lumo_gap_eV": {"r²SCAN+rVV10": 7.46, "HSE06-D3(BJ)": 8.19}}]}, "structures": {"about": "Positions in Å of the reacting groups and the atoms that hold them, with the vacuum along +z. The minima and saddles are r²SCAN+rVV10's. The slab is periodic in its plane, so two bonded atoms may be printed a cell apart.", "the path's start": "Ga47 1.64 14.86 14.88; Ga48 1.42 11.26 14.92; F172 0.54 9.52 14.97; F177 -1.66 8.31 16.71; F184 1.10 11.02 16.73; Ga193 -0.13 9.49 17.08; F194 -1.41 10.79 16.52; F195 -0.15 9.56 18.80; F196 1.09 8.05 16.70; Si197 1.21 13.70 18.97; Cl198 2.38 14.38 17.37; Cl199 -0.66 13.32 18.36; Cl200 2.14 12.07 19.67; Cl201 1.23 15.19 20.32", "saddle 1": "Ga47 1.74 14.84 14.88; Ga48 1.47 11.39 14.82; F172 0.84 9.64 15.21; F177 -2.05 8.13 16.76; F184 1.00 12.08 16.46; Ga193 -0.54 9.08 17.32; F194 -1.24 10.60 16.52; F195 -0.56 9.30 19.01; F196 0.84 7.95 16.83; Si197 1.48 12.71 18.31; Cl198 2.42 14.30 17.16; Cl199 -0.51 12.97 18.55; Cl200 2.28 10.81 18.42; Cl201 2.25 13.47 20.07", "saddle 2": "Ga47 1.71 14.88 14.83; Ga48 1.52 11.32 14.76; F172 0.92 9.66 15.25; F177 -2.02 8.16 16.67; F184 1.19 12.10 16.62; Ga193 -0.55 9.07 17.62; F194 -1.23 10.60 16.60; F195 -1.42 8.70 19.07; F196 0.67 7.81 16.76; Si197 1.77 12.70 18.04; Cl198 2.26 14.61 17.25; Cl199 0.31 13.12 19.32; Cl200 1.23 10.05 18.51; Cl201 3.57 12.11 18.65", "the path's end": "Ga47 1.70 14.90 14.79; Ga48 1.53 11.32 14.80; F172 0.93 9.65 15.27; F177 -2.02 8.13 16.66; F184 1.25 12.13 16.70; Ga193 -0.57 9.02 17.67; F194 -1.24 10.57 16.61; F195 -1.55 8.67 19.06; F196 0.65 7.76 16.74; Si197 1.81 12.85 18.05; Cl198 2.27 14.72 17.29; Cl199 0.35 13.10 19.35; Cl200 1.20 9.91 18.56; Cl201 3.56 12.12 18.66"}, "notes_on_the_results": {"doubts": ["What leaves is still bonded at the path's end (Ga47–Cl198), yet its leaving costs little or nothing. The surface's rearrangement afterwards probably hides that cost, so the desorption energy and the largest rise may be far too low.", "In the adsorbed complex, from which the barrier counts, the gas is bonded to Ga16 and not to the reacting site. It binds there by 0.71 eV in r²SCAN+rVV10, so much of that value may be its release, and not the reaction's own barrier.", "This path leaves the surface 0.32 eV above its lowest form, so its reaction energy, and any rise to its products, overstate what the exchange has to cost."]}, "run_times": ["search for a molecule's low forms with the learned potential OrbMol-v2, 2 runs (5 atoms): 13 to 18 s each on 8 vCPUs (AMD EPYC).", "search for the step's paths with the learned potential PET-MAD and D3(BJ) (201 atoms): 4,409 s on 16 vCPUs (Intel Xeon).", "r²SCAN+rVV10 relaxation, with the learned potential PET-MAD choosing the steps, 13 runs (196 to 201 atoms): 131 to 355 s each on 16 vCPUs (AMD EPYC, AMD EPYC 9755, Intel Xeon, Intel Xeon 6975P-C).", "r²SCAN+rVV10 single point, with a search for lower electronic states, 18 runs (196 to 201 atoms): 122 to 591 s each on 16 vCPUs (AMD EPYC, Intel Xeon, Intel Xeon 6975P-C, Intel Xeon Platinum 8259CL).", "r²SCAN+rVV10 relaxation of a molecule in the DFT code, with the learned potential PET-MAD choosing the steps, 3 runs (5 atoms): 16 to 81 s each on 8 vCPUs (AMD EPYC, AMD EPYC 9755).", "r²SCAN+rVV10 single point of a molecule in the DFT code, with a search for lower electronic states, 5 runs (5 atoms): 22 to 35 s each on 8 vCPUs (AMD EPYC, AMD EPYC 9755).", "r²SCAN+rVV10 search for saddles and their ends in the DFT code, with the learned potential PET-MAD choosing the steps (201 atoms): 4,192 s on 16 vCPUs (AMD EPYC).", "rev-vdW-DF2 single point of a molecule in the DFT code, with a search for lower electronic states, 4 runs (5 atoms): 15 to 64 s each on 8 vCPUs (AMD EPYC, Intel Xeon).", "RPBE single point of a molecule in the DFT code, with a search for lower electronic states, 4 runs (5 atoms): 8 to 39 s each on 8 vCPUs (AMD EPYC, Intel Xeon).", "HSE06-D3(BJ) single point of a molecule in the DFT code, with a search for lower electronic states, 4 runs (5 atoms): 16 to 28 s each on 8 vCPUs (AMD EPYC, AMD EPYC 9755).", "ωB97M-V single point of a molecule in the DFT code, with a search for lower electronic states, 4 runs (5 atoms): 55 to 212 s each on 8 vCPUs (AMD EPYC, Intel Xeon).", "rev-vdW-DF2 single point, with a search for lower electronic states, 3 runs (196 atoms): 99 to 211 s each on 16 vCPUs (AMD EPYC, Intel Xeon).", "RPBE single point, with a search for lower electronic states, 3 runs (196 atoms): 89 to 273 s each on 16 vCPUs (AMD EPYC, Intel Xeon).", "HSE06-D3(BJ) single point, with a search for lower electronic states, 2 runs (196 atoms): 23 s each on one H100.", "ωB97M-V single point, with a search for lower electronic states, 2 runs (196 atoms): 61 to 73 s each on one H100.", "rev-vdW-DF2 single points on 5 structures in the DFT code, with a search for lower electronic states (201 atoms): 1,097 s on 16 vCPUs (AMD EPYC 9755).", "RPBE single points on 5 structures in the DFT code, with a search for lower electronic states (201 atoms): 419 s on 16 vCPUs (AMD EPYC).", "HSE06-D3(BJ) single points on 5 structures in the DFT code, with a search for lower electronic states (201 atoms): 142 s on one H100.", "ωB97M-V single points on 5 structures in the DFT code, with a search for lower electronic states (201 atoms): 378 s on one H100.", "r²SCAN+rVV10 force constants by finite differences in the DFT code, 6 runs (196 to 201 atoms): 769 to 3,203 s each on 16 vCPUs (AMD EPYC, Intel Xeon, Intel Xeon 6975P-C).", "r²SCAN+rVV10 force constants by finite differences in the DFT code, 2 runs (5 atoms): 74 to 143 s each on 8 vCPUs (AMD EPYC, AMD EPYC 9755).", "search for bound states with the learned potential PET-MAD and D3(BJ) (201 atoms): 319 s on 16 vCPUs (Intel Xeon).", "HSE06-D3(BJ) single point, with a search for lower electronic states (196 atoms): 747 s on 16 vCPUs (Intel Xeon).", "a run of the DFT code that needed more memory (196 atoms): 851 s on 16 vCPUs (AMD EPYC).", "ωB97M-V single point, with a search for lower electronic states (196 atoms): 1,040 s on 32 vCPUs (AMD EPYC).", "search for low forms with the learned potential PET-MAD and D3(BJ) (196 atoms): 3,040 s on 16 vCPUs (AMD EPYC).", "r²SCAN+rVV10 relaxation of a molecule in the DFT code, with the learned potential OrbMol-v2 choosing the steps, 2 runs (5 atoms): 16 to 17 s each on 16 vCPUs (AMD EPYC)."]}